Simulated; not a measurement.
{"formula": "Be2ICl3", "space_group": "Cm", "property": "refractive index and optical absorption", "method": {"name": "r²SCAN+rVV10 by independent particles, moved to HSE06's gap, without excitons, local fields, phonons or spin–orbit coupling", "program": "dft", "known_error": "In our tests on 54 crystals with direct gaps over 1.2 eV, it missed the refractive index measured below the gap by 3% on average, while Abbe numbers were about a quarter too high, and absorption near the edge was often only half the measured."}, "notes": ["Local fields would lower the index and the absorption most for light polarised perpendicular to its chains. If p, d or f levels of I form a band edge, spin–orbit coupling mixes them, which can brighten a weak or forbidden transition, though not one that parity forbids, and can shrink the spread between polarisations.", "The onsets rest on HSE06's gap, which is too narrow in such halides, and leave out excitons, which lower a real edge and so take back part of that error. In our tests on five, that gap lay from 1.5 eV under the measured edge of absorption to 0.3 above it.", "The remaining notes are on the crystal's structure and ground state.", "The gap of a halide in r²SCAN+rVV10 is typically 25 to 35% too narrow, by our tests.", "With spin–orbit coupling a gap in r²SCAN+rVV10 is usually too narrow, so it needn't be nearer the real one than the gap without."], "caution": "Some of these results are doubtful; see the notes after them.", "structure": {"cell": {"a": 11.719, "b": 5.372, "c": 5.473, "beta": 115.34}, "sites": [["Be", "4b", 0, 0.2418, 0], ["I", "2a", 0.3638, 0, 0.626], ["Cl", "2a", 0.1053, 0, 0.8982], ["Cl", "2a", 0.6027, 0, 0.2761], ["Cl", "2a", 0.9049, 0, 0.1299]], "relaxed_in": "r²SCAN+rVV10", "starting_structure": "a calculated one from the Open Quantum Materials Database"}, "values": {"refractive_index_at_long_wavelengths": 1.74, "electronic_permittivity": 3.02, "refractive_index_at_589_nm": 1.76, "refractive_index_at_589_nm_by_polarisation": {"at 22° from a": 1.71, "at 47° from c": 1.79, "along b": 1.79}, "birefringence_at_long_wavelengths": 0.075, "birefringence_at_589_nm": 0.081, "abbe_number": 43, "onset_of_direct_absorption_at_1_per_μm_eV": 6.64, "onset_above_band_gap_eV": 0.14, "onset_of_direct_absorption_at_10_per_μm_eV": 6.95, "direct_absorption_at_589_nm_per_μm": 0, "efficiency_of_an_ideal_solar_cell_0.5_μm_thick_by_direct_absorption_percent": 0.0}, "ground_state": {"method": "r²SCAN+rVV10", "program": "dft", "energy_above_hull_meV_per_atom": 30, "magnetic_order": "none"}, "notes_on_the_results": {"notes": ["Every transition is moved up by 0.66 eV, which makes the least direct gap 6.52 eV, as in HSE06. That is also its band gap, to within 0.02 eV.", "The transition across r²SCAN+rVV10's least direct gap, at Γ, is weak: its Kane energy 2|p|²/m is 0.91 eV, as a mean over polarisations. The first transition at that point whose mean Kane energy is 1 eV or more lies 0.22 eV higher.", "Some polarisation reaches 1 per μm at 6.54 eV, and at 6.86 eV all of them do, a spread of 0.32 eV. The first polarisation lies at 50° from c and the last along b, 90° apart.", "Up to 14 eV, the mean ε₂, smoothed by 0.1 eV, has peaks of 5.5 at 9.2 eV and 5.6 at 10.2 eV.", "Spin–orbit coupling, which is left out, narrows the least direct gap by 0.15 eV, and may move the onsets by as much."]}, "run_times": {"this_property": ["HSE06 single point with band energies (6 atoms, 32 k-points, bands at 5 k-points): 13 s on 16 vCPUs (Intel Xeon).", "r²SCAN+rVV10 single point with independent-particle optics (6 atoms, 120 k-points, 60-point k-mesh for the optics, 53 bands, k·p interpolation between the k-points): 20 s on 4 vCPUs (AMD EPYC).", "r²SCAN+rVV10 single point with independent-particle optics (6 atoms, 120 k-points, 1 k-point for the optics, 19 empty bands): 17 s on 4 vCPUs (AMD EPYC).", "Together these used 5.9 vCPU-minutes."]}}